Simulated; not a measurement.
{"material": "amorphous C₉₀Si₁₀ at 3.140 g/cm³", "nominal_atomic_percent": {"C": 90.0, "Si": 10.0}, "how_its_cells_were_made": "Learned potentials (NEPs) cooled 6 melts of about 100 atoms (starting temperature 5300 K) at 12 to 47 K/ps, at the stated density. Of several coolings of each, the amorphous one of lowest energy was annealed by the learned potential PET-MAD. The amorphous ones were 2 from NEP89. VASP, in r²SCAN+rVV10 without spin, then relaxed each glass's atoms at 0 K. Springs hindered gas molecules from forming while it was hot. The density is an input. So fast a quench leaves far more dangling bonds than a real film has, and the composition may really crystallise or unmix.", "cell": "Number 2 of 2. One cell's values scatter about the glass's.", "atoms_in_the_cell": {"C": 90, "Si": 10}, "structure": {"method": "A learned potential's quench, last relaxed in r²SCAN+rVV10 by our DFT code.", "cubic_cell_side_angstrom": 8.964, "positions_angstrom": {"C": [[0.32, 8.63, 6.97], [1.56, 2.68, 4.21], [3.57, 6.33, 8.79], [0.57, 6.74, 1.15], [3.0, 7.82, 1.98], [4.58, 2.74, 8.7], [5.95, 5.4, 5.44], [5.36, 2.69, 2.73], [6.19, 1.77, 1.72], [2.98, 0.78, 3.3], [0.14, 1.86, 0.96], [1.34, 3.28, 5.62], [0.99, 4.62, 2.55], [2.18, 8.49, 3.56], [6.48, 8.65, 5.83], [8.84, 0.3, 0.71], [3.45, 1.03, 6.71], [2.34, 7.25, 8.27], [5.25, 4.75, 4.28], [2.72, 6.42, 2.3], [4.41, 8.17, 1.27], [6.29, 4.97, 2.33], [4.53, 3.96, 0.67], [3.45, 4.96, 0.06], [8.27, 5.47, 6.79], [2.47, 1.18, 1.96], [2.77, 0.63, 5.58], [6.59, 0.36, 2.13], [2.17, 4.35, 8.69], [5.1, 1.8, 3.94], [7.74, 5.51, 2.43], [7.84, 4.88, 0.09], [2.52, 8.23, 5.0], [2.54, 3.24, 6.67], [4.49, 0.48, 3.51], [7.01, 4.64, 6.18], [8.13, 6.12, 1.09], [7.22, 3.06, 4.07], [0.69, 8.34, 1.59], [1.11, 5.13, 8.42], [4.11, 3.22, 1.99], [6.1, 3.84, 3.38], [5.97, 4.38, 0.88], [4.58, 0.3, 0.13], [4.02, 2.55, 4.84], [7.22, 3.5, 0.54], [6.37, 5.16, 8.63], [2.1, 8.75, 1.26], [5.16, 2.85, 7.3], [8.67, 3.05, 7.6], [7.21, 2.94, 7.98], [3.91, 2.47, 6.37], [3.51, 2.01, 1.29], [0.67, 8.46, 3.17], [5.39, 7.24, 3.35], [8.81, 4.59, 7.94], [7.3, 0.48, 3.51], [3.35, 0.72, 8.23], [2.19, 8.78, 8.7], [7.29, 7.21, 0.46], [0.43, 2.03, 3.35], [8.82, 0.67, 3.78], [2.75, 1.71, 4.45], [7.7, 2.5, 1.51], [7.34, 8.75, 0.8], [8.22, 2.98, 2.94], [3.33, 4.08, 2.96], [6.75, 1.13, 5.86], [1.91, 3.54, 2.9], [1.33, 6.02, 2.27], [3.88, 4.04, 4.42], [2.09, 2.93, 8.19], [4.96, 1.62, 0.73], [6.44, 7.89, 7.02], [5.28, 8.53, 2.45], [8.91, 2.81, 6.1], [7.87, 3.71, 5.27], [6.57, 1.64, 4.4], [5.11, 5.81, 3.01], [6.35, 1.79, 7.28], [1.05, 6.58, 8.68], [0.69, 2.15, 8.43], [4.75, 6.95, 0.45], [3.2, 2.16, 8.79], [1.26, 2.09, 2.09], [6.0, 6.56, 0.12], [8.65, 4.36, 2.66], [6.3, 4.05, 7.39], [0.76, 0.42, 8.27], [3.67, 5.52, 2.64]], "Si": [[8.93, 6.7, 3.63], [6.92, 7.72, 4.3], [5.11, 6.65, 6.45], [0.28, 5.09, 5.23], [2.83, 4.96, 5.88], [8.68, 0.9, 5.73], [6.19, 0.19, 8.28], [4.39, 8.0, 4.75], [1.78, 7.32, 6.42], [8.2, 7.2, 7.61]]}}, "density": {"method": "It's an input.", "g_per_cm3": 3.14}, "pressure": {"method": "The static pressure at that density, in r²SCAN+rVV10 by our DFT code.", "known_error": "It was within 1.5 GPa of VASP's in 19 films. It depends on the quench, and isn't a prediction of a deposited film's stress.", "gpa": -0.7}, "thermal_conductivity": {"method": "Calculated by the harmonic theory of Allen and Feldman, in r²SCAN+rVV10 without spin, by our plane-wave PAW DFT code. That relaxed the cell's atoms again at its volume, to 0.003 eV/Å, and found its force constants by perturbation theory, at 500 eV and the k-point (¼, ¼, ¼). They were interpolated to 4×4×4 wavevectors. The long-ranged forces of the Born charges are left out in this cell, and the levels there are smeared by 0.05 eV. A mode's diffusivity sums its couplings to the others by the heat flux, and we gave that sum's delta function a Gaussian's standard deviation of 2.8 meV, which is four spacings of the lower half of the modes. The modes have Bose–Einstein statistics, and the structure is frozen at every temperature. Anharmonicity, the long free paths of sound waves, any electrons' heat and a film's interfaces are left out.", "known_error": "It failed its check, and can read far too low. For 17 films of silicon nitride, silicon and carbon at room temperature, it gave a median 0.7 of the measured value, and 0.4 to 1.0 for eight in ten. It told them apart no better than one constant does. Hydrogenated silicon came out at a third of the measured value, and a bulk diamond-like carbon at under a tenth. Three carbon films read 0.8 to 1.5 at room temperature, and 0.4 to 0.9 at 100 K.", "cautions": ["Some of these results are doubtful; see the notes after them."], "at_300_k_w_per_m_k": 1.71, "along_x_y_and_z_at_300_k_w_per_m_k": [1.98, 1.64, 1.52], "by_temperature_w_per_m_k": {"100 K": 0.368, "150 K": 0.71, "200 K": 1.07, "250 K": 1.42, "300 K": 1.71, "400 K": 2.16, "500 K": 2.46, "600 K": 2.66}, "notes_on_the_results": {"cautions": ["In this cell, halving or doubling the Gaussian changes the value at 100 K by 31%.", "Its response to a field was very uneven, or off by over 10% by the program's estimate, so it was run again without the field."]}}, "notes_on_the_results": {"remarks": ["4 of the 6 melts ended with crystallites or stacked layers, and are left out."]}, "run_times": ["r²SCAN+rVV10 relaxation, perturbation theory with a field and Allen–Feldman sums in our DFT code (100 atoms): 439 s on 16 vCPUs (AMD EPYC).", "r²SCAN+rVV10 relaxation, perturbation theory and Allen–Feldman sums in our DFT code (100 atoms): 290 s on 16 vCPUs (AMD EPYC)."]}